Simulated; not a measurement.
{"formula": "K3ZnNi2F9", "space_group": "P4/mmm", "property": "magnetic ordering temperature, exchange couplings and magnons", "method": {"name": "r²SCAN+U (U = 2.4 eV on Ni) fit to collinear orders' energies, with a classical Monte Carlo", "program": "The DFT code and UppASD 6.0.2", "known_error": "On oxides and fluorides with a U it was mostly too low, and came within a quarter of the measured ordering temperature for 7 of 9 in our first test but only 1 of 11 in a second, where it gave 0.1 to 2 times the measured one, and it was far too high for a ferromagnetic iodide."}, "notes": ["The couplings are from the energies of collinear orders, with the relaxed crystal held. 15 runs were made, in cells of up to 30 atoms. The k-meshes have 24 to 50 points.", "The magnons are from linear spin-wave theory without anisotropy.", "The Curie–Weiss temperature is much rougher than an ordering temperature, and can have the wrong sign where couplings compete.", "A coupling's neighbours are the number of such pairs that an atom of its first site has, on average.", "With the same couplings, quantum spins S would have mean-field and Curie–Weiss temperatures (S + 1)/S times as large as these classical ones.", "With a U the couplings and magnons may still be too strong. Classical spins order too low, which can hide that in the temperature.", "The remaining notes are on the crystal's structure and ground state.", "In our tests on five chlorides and bromides, the gap in r²SCAN with a U was up to 1.5 eV too narrow. We have tested no fluoride, whose gap may be several eV too narrow.", "r²SCAN+U can choose the wrong magnetic order, or give one to a crystal that really has none."], "caution": "Some of these results are doubtful; see the notes after them.", "structure": {"cell": {"a": 4.024, "c": 12.082}, "sites": [["K", "1a", 0, 0, 0], ["K", "2g", 0, 0, 0.3315], ["Zn", "1d", 0.5, 0.5, 0.5], ["Ni", "2h", 0.5, 0.5, 0.1661], ["F", "1c", 0.5, 0.5, 0], ["F", "2e", 0, 0.5, 0.5], ["F", "2h", 0.5, 0.5, 0.3317], ["F", "4i", 0, 0.5, 0.1661]], "relaxed_in": "r²SCAN+U (U = 2.4 eV on Ni)", "starting_structure": "a calculated one, made by putting other elements into a structure from the Materials Project or the Crystallography Open Database and relaxing it with the learned potential PET-OMat"}, "values": {"neel_temperature_K": 120, "mean_field_temperature_K": 227, "curie_weiss_temperature_K": -238, "model_keeps_the_order": true, "magnon_bandwidth_meV": 59, "fastest_magnon_speed_km_per_s": 23, "slowest_magnon_speed_km_per_s": 1.9, "mean_spins_with_what_they_induce_μB": {"Ni": 2.0}, "chief_couplings": [{"pair": "Ni–Ni", "distance_Å": 4.02, "neighbours": 4, "spins": "opposed", "J_meV": -12.0}, {"pair": "Ni–Ni", "distance_Å": 4.02, "neighbours": 1, "spins": "opposed", "J_meV": -11.9}, {"pair": "Ni–Ni", "distance_Å": 5.69, "neighbours": 4, "spins": "parallel", "J_meV": -0.18}, {"pair": "Ni–Ni", "distance_Å": 5.69, "neighbours": 4, "spins": "parallel", "J_meV": -0.17}, {"pair": "Ni–Ni", "distance_Å": 8.07, "neighbours": 1, "spins": "parallel", "J_meV": 0.02}]}, "ground_state": {"method": "r²SCAN+U", "program": "dft", "energy_above_hull_meV_per_atom": 1, "magnetic_order": "antiferromagnetic"}, "notes_on_the_results": {"notes": ["They are fitted to E = −Σ J e·e over pairs of unit vectors, so a positive J favours parallel spins. There are 6 couplings, out to 8.1 Å, which take in those of longer bonds. Of the couplings, 1 is too small to tell from none, and taken as none. The fit has no separate term for one bond within that reach, at 8.05 Å, so its coupling is either missing or taken in by others. The fit misses the energies by 0.01 meV per spin, where those energies span 60 meV per spin.", "All of one atom's couplings add up to: Ni +58.7 meV. In such a sum each counts as positive where it favours this order. In the model, parallel spins lie 60 meV per spin above this order, with the structure held.", "In the model this order is stable against every small turn, so no spiral, canting or other order lies lower.", "In one direction its order has next to no stiffness, since its layers or chains are hardly coupled or since couplings cancel, and a lone layer or chain of such spins never quite orders. So the Monte Carlo's figure is only an estimate: the temperature at which the order spreads across the finite sample that was simulated, or across one of its layers. Whether and where the real crystal orders would depend on its anisotropy and on quantum fluctuations, which are left out."]}, "run_times": {"this_property": ["r²SCAN+U single point, 15 runs (spin-polarised): from 10 s (15 atoms, 50 k-points) to 36 s (30 atoms, 24 k-points) on 4 vCPUs (Intel Xeon), summing to 6.4 min.", "UppASD, classical Heisenberg Monte Carlo temperature scan with the model's ground state and spin waves (4 spins and 28 couplings per cell, supercells of some thousands of spins): 46 s on 16 vCPUs (AMD EPYC).", "Together these used 38 vCPU-minutes."]}}